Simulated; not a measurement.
{"formula": "Na8SnSb4", "space_group": "Fd-3m", "property": "dielectric response", "method": {"name": "r²SCAN perturbation theory for the field, and r²SCAN+rVV10 finite displacements for the vibrations, at 0 K", "program": "dft", "known_error": "In our tests against measurements, in r²SCAN, electronic permittivities of main-group and closed-shell compounds were typically 4% too high (65 crystals), and static ones under 20 were 4% off (85, mostly measured at room temperature)."}, "notes": ["In our tests on crystals that have gaps under 1.5 eV and no Pb or Bi, the electronic permittivity was up to 40% off.", "The indices and the reflectance, at normal incidence, hold well below the gap and above the vibrations, and the polarisability is by Clausius and Mossotti's relation.", "Tensors have x along a and y in the plane of a and b, and a Born tensor is that of the atom at its site's listed position, with a row for each direction of the field. An element's sites are numbered in the structure's order.", "The listed frequencies are harmonic, at Γ and transverse, with each degenerate set given once. Stability away from Γ wasn't calculated.", "The values leave out spin–orbit coupling.", "The remaining notes are on the crystal's structure and ground state.", "With spin–orbit coupling a gap in r²SCAN+rVV10 is usually too narrow, so it needn't be nearer the real one than the gap without."], "caution": "Some of these results are doubtful; see the notes after them.", "structure": {"origin_choice": 2, "cell": {"a": 14.717}, "sites": [["Na", "16c", 0, 0, 0], ["Na", "48f", 0.3963, 0.125, 0.125], ["Sn", "8a", 0.125, 0.125, 0.125], ["Sb", "32e", 0.2366, 0.2366, 0.2366]], "relaxed_in": "r²SCAN+rVV10", "starting_structure": "a measured one from the Crystallography Open Database"}, "values": {"static_permittivity": 10.7, "electronic_permittivity": 6.98, "ionic_permittivity": 3.74, "refractive_index": 2.64, "principal_refractive_indices": [2.643, 2.643, 2.643], "birefringence": 0.0, "reflectance_below_the_gap": 0.203, "electronic_polarisability_Å3_per_formula_unit": 63.4, "static_permittivity_tensor": [[10.7, 0, 0], [0, 10.7, 0], [0, 0, 10.7]], "electronic_permittivity_tensor": [[6.98, 0, 0], [0, 6.98, 0], [0, 0, 6.98]], "born_charges_e": [{"site": "Na1", "mean": 0.9, "tensor": [[0.9, 0.42, 0.42], [0.42, 0.9, 0.42], [0.42, 0.42, 0.9]]}, {"site": "Na2", "mean": 0.99, "tensor": [[0.98, 0, 0], [0, 1.0, -0.59], [0, -0.59, 1.0]]}, {"site": "Sn", "mean": 1.44}, {"site": "Sb", "mean": -2.3, "tensor": [[-2.3, -0.27, -0.27], [-0.27, -2.3, -0.27], [-0.27, -0.27, -2.3]]}], "infrared_active_frequencies_cm-1": [53, 92, 111, 138, 147, 185, 201], "permittivity_that_each_adds": [0.17, 0.03, 0.75, 0.02, 2.34, 0.34, 0.08], "other_optical_frequencies_cm-1": [53, 53, 55, 68, 83, 93, 95, 96, 99, 122, 123, 124, 127, 133, 137, 137, 138, 146, 169, 172, 188, 190, 195], "highest_polar_longitudinal_frequency_cm-1": 204}, "ground_state": {"method": "r²SCAN+rVV10", "program": "dft", "energy_above_hull_meV_per_atom": 0, "magnetic_order": "none"}, "notes_on_the_results": {"notes": ["The least direct gap is only 0.48 eV in r²SCAN+rVV10, whose gaps are usually too narrow, so the electronic permittivity and the figures that grow with it may be too large. In our tests r²SCAN's ε∞ was 7% above measurement in GaAs, but 29% in Cu₂O, whose band edge has d states.", "Of the 3.74 that the ions add to the mean permittivity, 2.34 comes from the vibration at 147 cm⁻¹ (kinetic energy 51% Na, 36% Sb and 13% Sn), 0.75 from that at 111 cm⁻¹ (58% Na and 37% Sb) and 0.34 from that at 185 cm⁻¹ (93% Na). The lowest vibration that adds 0.1 or more is at 53 cm⁻¹ (42% Sb, 33% Na and 24% Sn), and adds 0.17. The polar vibrations' mean frequency, weighted by what each adds and taken over inverse squares, is 123 cm⁻¹.", "The lowest optical vibration's kinetic energy is 78% Sb and 22% Na, and the highest one's 60% Na and 32% Sn.", "The structure's symmetry forbids piezoelectricity.", "The remaining notes are on the crystal's structure and ground state.", "The ground state's band edges weren't searched for again with spin–orbit coupling, so its gap with that may be too wide.", "In r²SCAN+rVV10, a gap as narrow as this crystal's is often half the real one, or less."]}, "run_times": {"this_property": ["r²SCAN+rVV10 finite-difference Γ-point phonons with their ground state (26 atoms, 4×4×4 k-mesh): 5.6 min on 16 vCPUs (Intel Xeon).", "r²SCAN DFPT permittivity and Born charges with their ground state (26 atoms, 4×4×4 k-mesh, further k-points of its own for the field's response): 68 s on 16 vCPUs (AMD EPYC).", "Together these used 1.8 vCPU-hours."]}}